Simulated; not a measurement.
{"formula": "Ba2FeIr3O12", "space_group": "R-3m", "property": "a calculation that gave no result", "of": {"calculation": "the spins' linear response", "settings": {"transition": "Curie", "functional": "r2SCAN"}}, "method": {"name": "the spins' linear response, for the crystal as relaxed in r²SCAN", "program": "dft"}, "notes": ["The remaining notes are on the crystal's structure and ground state.", "Without a U, r²SCAN can turn an insulating oxide or halide with moments into a metal.", "The magnetic orders were compared without spin–orbit coupling, which is strong on Ir, and can change which is lowest.", "r²SCAN can give a metal moments that are too large, or that the real one lacks, and can choose the wrong order."], "caution": "The crystal's structure or ground state is in some doubt; see the notes after the results.", "structure": {"cell": {"a": 7.031, "c": 16.877}, "sites": [["Ba", "6c", 0, 0, 0.3556], ["Fe", "3a", 0, 0, 0], ["Ir", "9d", 0.5, 0, 0.5], ["O", "18h", 0.1271, 0.8729, 0.9418], ["O", "18h", 0.1343, 0.8657, 0.2022]], "relaxed_in": "r²SCAN", "starting_structure": "a calculated one from the Alexandria database"}, "ground_state": {"method": "r²SCAN", "program": "dft", "energy_above_hull_meV_per_atom": 37, "magnetic_order": "ferrimagnetic", "kind_of_order_is_decided_in_this_method": false}, "notes_on_the_results": {"notes": ["The calculation in r²SCAN gave no ordering temperature. The response couldn't be completed, as happens where a moment dies on the finer mesh or the state is unstable, so there are no values.", "The remaining notes are on the crystal's structure and ground state.", "The crystal's relaxation moved far from the starting structure.", "The magnetic order is undecided, since the lowest states are too close to rank with confidence.", "Spin–orbit coupling takes the ground state's density of states at the Fermi level from 0.23 to 0.29 per eV per atom."]}, "run_times": {"this_calculation": ["r²SCAN single point (18 atoms, 4×4×4 k-mesh, spin-polarised, light settings): 23 s on 4 vCPUs (Intel Xeon).", "r²SCAN single point with exchange couplings, stopped by an error (18 atoms, 7×7×7 k-mesh, spin-polarised): 5.6 min on 16 vCPUs (AMD EPYC).", "Together these used 92 vCPU-minutes."]}}